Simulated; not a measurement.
{"formula": "Ti3GaC2", "space_group": "P6_3/mmc", "property": "lattice thermal conductivity", "of": {"temperature_K": 600}, "method": {"name": "the phonons' Boltzmann equation with three-phonon, four-phonon and isotope scattering but none by electrons, and wave-like tunnelling between branches, on forces from r²SCAN", "program": "The DFT code, phono3py 4.13 and FourPhonon 1.3, with our own scripts for the force constants", "known_error": "In our test on six metals, against the lattice's part in published calculations that have the electrons' scattering, three came within 15% and three were about 2 to 4 times too high, and four carbides and nitrides that we checked for their high values were 4 to 9 times too high."}, "notes": ["The crystal is taken as perfectly ordered, and any mixing of its elements on one kind of site, as in a solid solution, would usually lower the conductivity, and greatly if their masses differ widely.", "The conductivity is a mean over directions, for the perfect lattice as it is at 0 K, whether or not that survives to this temperature.", "The force constants were fitted to the forces in 62 randomly displaced supercells, without the long-range forces of Born charges, which need a gap.", "In r²SCAN the crystal has no gap, or one of under 0.1 eV. Heat that electrons carry, which is most of a good metal's, is left out, and so is their scattering of phonons. In our test, InAs, InSb and black phosphorus, whose calculated gaps are under 0.1 eV, came within 13% of their measured conductivities. Cu, TiC and θ-TaN came within 15% of the lattice's part in published calculations that have that scattering, but W was 4 times as high. Al was about 2 to 3.5 times as high as published even without it.", "The strongest bonds set the cubic forces' share, which says little of a loosely held atom.", "The carriers' medians are weighted by the heat that each mode carries, and that of the free path needn't be the product of the other two. These medians follow whichever modes still carry the heat, so more scattering can raise them.", "Branches are counted from the lowest at each wavevector.", "The phonons' mesh has 675 wavevectors, and a listed mode's share of the heat is that of all its equivalent wavevectors together. The modes nearest Γ also stand for the longer waves that the mesh misses, so their shares, and those of the lowest frequencies, depend on the mesh.", "Tunnelling between branches is in the conductivity, and is left out of the shares of the heat and of the medians. Tunnelling isn't calculated again for any figure in grains, with one isotope or without four-phonon scattering.", "The grains' walls are taken to scatter every phonon.", "The heat capacity and the diffusivity too are the vibrations' alone.", "The supercells' electrons are smeared by 0.2 eV, which weakens any anomaly that comes from the Fermi surface.", "Wavevectors q are in the reciprocal axes of the conventional cell."], "structure": {"cell": {"a": 3.078, "c": 18.247}, "sites": [["Ti", "2a", 0, 0, 0], ["Ti", "4f", "1/3", "2/3", 0.1296], ["Ga", "2b", 0, 0, 0.25], ["C", "4f", "1/3", "2/3", 0.5709]], "relaxed_in": "r²SCAN", "starting_structure": "a calculated one from the Materials Cloud three-dimensional crystals database, as copied in the data set Massive Atomic Diversity"}, "values": {"conductivity_W_per_m_K": 8.0, "conductivity_by_axis_W_per_m_K": {"a": 9.5, "b": 9.5, "c": 5.0}, "isotopically_pure_conductivity_W_per_m_K": 8.2, "conductivity_in_100_nm_grains_W_per_m_K": 5.9, "lattice_thermal_diffusivity_mm2_per_s": 2.6, "isochoric_heat_capacity_MJ_per_m3_K": 3.06, "heat_carriers": {"median_free_path_nm": 14, "median_speed_km_per_s": 3.9, "median_lifetime_ps": 3.6, "percent_of_heat_capacity_that_carries_half_the_heat": 2.0}, "frequency_below_which_heat_is_carried_cm-1": {"50%": 143, "90%": 274}, "percent_of_heat_by_frequency_cm-1": {"0 to 50": 16, "50 to 100": 23, "100 to 150": 15, "150 to 200": 9, "200 to 250": 19, "250 to 300": 10, "300 to 350": 4, "over 350": 3}, "percent_of_heat_by_branch": {"1": 13, "2": 10, "3": 12, "4": 2, "5": 8, "6": 4, "7 to 36": 51}, "modes_that_carry_the_most_heat": [{"branch": 1, "at": "q = (1/15, 0, 1/3)", "equivalent_wavevectors": 12, "frequency_cm-1": 51, "speed_km_per_s": 4.4, "lifetime_ps": 27, "percent_of_heat": 5.4}, {"branch": 3, "at": "q = (0, 0, 1/3)", "equivalent_wavevectors": 2, "frequency_cm-1": 47, "speed_km_per_s": 7.5, "lifetime_ps": 57, "percent_of_heat": 5.3}, {"branch": 3, "at": "q = (1/15, 0, 0)", "equivalent_wavevectors": 6, "frequency_cm-1": 65, "speed_km_per_s": 6.4, "lifetime_ps": 19, "percent_of_heat": 4.8}, {"branch": 2, "at": "q = (1/15, 0, 0)", "equivalent_wavevectors": 6, "frequency_cm-1": 42, "speed_km_per_s": 4.7, "lifetime_ps": 28, "percent_of_heat": 3.8}, {"branch": 1, "at": "q = (1/15, 0, 0)", "equivalent_wavevectors": 6, "frequency_cm-1": 41, "speed_km_per_s": 5.0, "lifetime_ps": 20, "percent_of_heat": 3.2}, {"branch": 2, "at": "q = (1/15, 0, 1/3)", "equivalent_wavevectors": 12, "frequency_cm-1": 51, "speed_km_per_s": 4.5, "lifetime_ps": 14, "percent_of_heat": 2.9}, {"branch": 5, "at": "q = (1/15, 0, 1/3)", "equivalent_wavevectors": 12, "frequency_cm-1": 78, "speed_km_per_s": 6.4, "lifetime_ps": 5.9, "percent_of_heat": 2.4}, {"branch": 2, "at": "q = (0, 0, 1/3)", "equivalent_wavevectors": 2, "frequency_cm-1": 30, "speed_km_per_s": 4.8, "lifetime_ps": 55, "percent_of_heat": 2.1}], "heat_capacity_weighted_anharmonic_linewidth_percent_of_frequency": 1.9, "cubic_forces_at_classical_thermal_displacements_percent_of_harmonic": 17, "four_phonon_percent_of_heat_carrying_phonons_scattering": 7, "tunnelling_percent_of_conductivity": 2}, "ground_state": {"method": "r²SCAN", "program": "dft", "energy_above_hull_meV_per_atom": 0, "magnetic_order": "none"}, "notes_on_the_results": {"notes": ["The conductivity would be 10% higher without four-phonon scattering, and 1% lower in the relaxation-time approximation.", "Our own correction for the longest sound waves, which phono3py's mesh samples poorly, gives 12% of the conductivity.", "A separate calculation of its harmonic spectrum, by frozen waves, found no imaginary mode at its own wavevectors."]}, "run_times": {"this_property": ["Drawing of randomly displaced supercells: 1 s on 4 vCPUs (AMD EPYC).", "r²SCAN single point, 66 runs: from 16 s (36 atoms, 48 k-points) to 96 s (60 atoms, 30 k-points) on 16 vCPUs, summing to 56 min.", "phono3py and FourPhonon, phonon Boltzmann transport with three-phonon scattering and randomly sampled four-phonon processes, after a fit of force constants to given forces (12 atoms, 675 three-phonon q-points): 3.3 min on 16 vCPUs (Intel Xeon).", "Together these used 16 vCPU-hours."]}}